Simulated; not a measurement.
{"film": "NiSi", "face": "NiSi(010)", "precursor": "Ni(acac)2", "co_reactants": ["SiCl4", "H2"], "abbreviations": {"Hacac": "acetylacetone (enol), C5H8O2", "acac": "acetylacetonate, C5H7O2"}, "about": "A calculated cycle of thermal atomic layer deposition (ALD), in growth on one face of the film itself, so it says nothing of nucleation on another material. Its values are calculated, and use a measurement only where they say so. The precursor and the process may never have been tried, and volatility wasn't calculated. * marks an adsorbed species, (g) a gas and (s) a solid. Formulas show which atoms are joined, and no multiple bonds.", "caveat": "In rev-vdW-DF2's tests of this slab with Cl, CO and an adatom, a finer k-mesh than the energies' moved an energy of adsorption by up to 0.01 eV (0.9%), a wider cell (where the site was the same) by 0.05 eV (3.9%), and more held layers by 0.03 eV (2.3%), where the percentages are of those energies' mean size. Large adsorbates in the wide cell also shift the top atoms sideways, by up to 0.5 Å, which those tests don't cover. ", "series": ["Thermal ALD on NiSi(010) with SiCl4 and then H2, in which the metal's precursor changes", "Thermal ALD on NiSi(010) from Ni(acac)2, in which the co-reactant changes", "Thermal ALD from Ni(acac)2 and SiCl4 and then H2, in which the film or its face changes"], "conditions": "Ni(acac)2 at 10 Pa for 2 s, then SiCl4 at 100 Pa for 10 s, then H2 at 100 Pa for 10 s, each followed by 5 s in vacuum.", "method": {"slab": "The slab was cut from the crystal at rev-vdW-DF2's lattice (a = 5.156, b = 3.364, c = 5.600 Å), and is 6.7 Å thick, with its lowest 40% of atoms held and Ni and Si outermost. In rev-vdW-DF2 its surface energy is 16% above that of the lowest face that was tried, (111), at chemical potentials midway between those of the film's equilibria with its two neighbouring solids.", "dft": "Plane-wave PAW DFT in our DFT code. Each adsorbed fragment and each step was calculated alone on a slab about 11 to 14 Å wide. Learned potentials proposed poses and paths, and rev-vdW-DF2 gave the structures and the adsorbates' harmonic vibrations. r²SCAN+rVV10, optB88-vdW and RPBE are single points on those. optB88-vdW is close kin to rev-vdW-DF2, so their agreement shows little. RPBE has no dispersion, and can leave a molecule unbound on those structures, which acts as a false barrier to its landing, so its kinetics means little for bulky precursors.", "network": "The steps were listed by rule: the loss of each ligand, the scissions of small fragments, chosen transfers of H and of ligands, and the ways to volatile products. A step outside that list may be faster. A metal complex or silane that any of our cycles doses is taken only in the pose in which it lands, even where a step makes it on the face. Some have a form that is lower by 0.2 to about 2 eV, so such a step can be far too slow. A larger ligand breaks down only by the one or two routes that a rough search with the learned potential PET-MAD found easiest, and takes H in one order. That choice matters: for one Ru precursor, adding other cycles' carbon fragments cut the growth 7 to 600 times, and the precursor's own deposition thousands of times.", "rates": "Harmonic transition-state theory, on the adsorbates' own modes less a saddle's lowest, with those under 50 cm⁻¹ raised to that, and ideal gases with their full entropy. There's no tunnelling, and equivalent paths count once. Diffusion and a molecule's landing in its adsorbed state are assumed to have no barrier. An atom joins or leaves a solid, with no barrier, as a bare adatom. On a flat face a lone one usually lies well above the solid, so the last ligand may leave more easily at a real step or island. A metal atom can also do so with one of the face's O, as at a kink, and in a further run with one halogen. Either can give etching, which may or may not be real. Where DFT's layers of a compound film's own elements, or of Al or Zn, gather into islands, atoms also pass straight between those and the solids, which can speed etching as well as growth, though a step's values are a lone adatom's. Other atoms first have to leave theirs.", "simulation": "Our own mean-field rate equations, with 15 sites a nm² and nothing fitted to measurements, ran from the clean face for up to 100 cycles. Residues can go on building up for thousands, so even a growth that isn't marked as still changing may later fall, or stop. By-products never return, one with a metal, Si or B but no C or H leaves no faster than its vapour pressure in that functional allows (where it isn't also a reactant, and the calculated solids and 100 Pa of O2 can make it up; RPBE's is often many powers of ten above the others', and can give false etching), and the face keeps its structure. In a cycle, residues stay on top and block the face, and a solid that their chemical potentials favour is only noted. The precursor was also run by itself, on the steps that all its cycles on this face share, and once more with its metal's carbides, nitrides, oxides and phosphides free to grow and one atomic layer of the film within reach. Any carbon of its own can also become graphite, with no barrier, in a third such run, and in no other. In those three its own O, and its N except on a nitride, are crowded as its other fragments are. No other solid has a surface of its own, so the model can miss the growth of an oxide that ends a real window. The cycles ended sooner only where they repeated exactly, or were very slow to integrate. Any others are marked as still changing if their deposit varied by over 5% plus 0.005 atoms a nm² in the last 30, unless they swing. A swing's mean can depend on the time steps. The metal and each calculated compound of the film's two elements can grow, with no barrier to nucleation or to mixing, though a bare metal atom reaches a compound only through its pure solid, and one atomic layer of the earlier film can react in each cycle, or in the whole of a reactant's run by itself. Many windows rest on that depth. Si or B that nothing takes up stays adsorbed, so its dose limits itself by assumption. Bare foreign adatoms that are under 1e-20 a site name no solid, unless the face also holds islands of them, or bare carbon chains.", "crowding": "A fragment's binding weakens as in DFT's layers of it, or of one with the same two or more atoms other than H, and steeply beyond the densest, which a small cell can make too sharp for a large ligand. Any other, and NH3, is raised by the layer's spreading pressure times its van der Waals footprint, and if it's volatile by at most its binding. Any attraction in DFT's layers is left out, unless single atoms gather into islands. A gas with a calculated vapour pressure counts as volatile above 1e-4 Pa, a sharp switch that can itself start or stop the growth. Only this cycle's own layers lend their curves, so another cycle on this face may crowd the same fragment differently. A molecule that may lie on top of the layer takes almost no room, so one that evaporates slowly can pile up past a layer. A metal complex's saddle is raised as its reactants are, and any other by the mean of its two sides. There are no hydrogen bonds between unlike species, so NH3 and H2O are hindered too much. In 5678 of our rev-vdW-DF2 calculations of a fragment or a saddle in a layer of another, made after this rule was chosen, the mean rise was 0.52 eV, and 0.80 eV by this rule, whose mean error was 0.50 eV (77% of the rises' mean size). 40% of those layers were of O, CO, Cl or F, and 75% on pure metals. A full layer can jam, since a step's products need their whole size in it, which can give a false lack of growth. Growth can be very sensitive to those sizes: making one residue 7% smaller cut one cycle's a hundredfold, and giving fragments that differ only in H their own sizes, in place of one, moved some onsets by over 200 K, in several functionals alike. The model also assumes that H crowds only H, that bare metal atoms crowd only each other, that a co-reactant's own O, N, halogen, Si, B, Al or Zn species crowd only each other (but for O beside a halide or oxide precursor), and that all the rest crowd each other. In DFT's layers those groups do crowd each other. The assumption stands in for a real layer's defects and for reactions on top of it, so the groups' amounts can add up to more than a real face holds. One further run has a single group. Where a layer was calculated in two cells, and its lone fragment binds more strongly in the wider one than in the narrower, that gain is left out, as is any smaller repulsion."}, "checks_against_measurements": ["This model missed our pass mark against published processes (70% of each outcome right, and temperatures within 50 K, better than guessing their median and 75% in order). So did an earlier version, whose cases guided its changes. It ran at its own doses, on flat faces, and is fitted to no case, but wasn't built blind to any. Growth counted, self-limited or not, at any temperature that the paper tried, unless one foreign solid stayed favoured. The figures are rev-vdW-DF2's. Its new cases are too few for a pass. Of 6 processes that grew the metal, it grew it in 3, but all of those are just old cases with one more dose. In 6 that grew an oxide or a nitride, it grew no metal, but nothing else either. For 7 precursors, its temperatures of decomposition were a mean 219 K from the published ones (42% of the absolute temperature; +162 K with its sign), or 120 K (23%; +40 K) if their carbon can become graphite, against 85 K for guessing their median. Many of the published ones are only upper bounds, and one is disputed. On the old cases, which are no test of the changes, it grew the metal in 19 of the 24 that did (RPBE in 4, and rev-vdW-DF2 in 2 if every adsorbate crowds every other), and wrongly in 3 of the 11 that didn't. It was off by 78 K (16%; +58 K) in 18 lowest reported temperatures of growth, against 47 K for guessing, and by 267 K (50%; +255 K) in 8 of decomposition, or 126 K (24%; +37 K) with graphite, against 86 K. Temperatures outside 50 to 650 °C count as those ends, and without graphite 9 of the 15 precursors didn't decompose below 650 °C. Most of the processes that grew the metal burn the ligands of Ru, Rh or Ir, and none confirms the model's growth from a chloride, or of a silicide or an aluminide.", "The model also missed our pass mark on published processes for Co, Cu, Ni, Pt, W and four nitrides, with no silicide or aluminide among them. They were listed beforehand, but the model was then changed after runs on closely related cycles, and a few weren't calculated. In rev-vdW-DF2 it grew the metal in 13 of 15 that did (7 if every adsorbate crowds every other, and 4 in RPBE), though two of those were only a Cu precursor's own decomposition. The count stayed at 13 until more of nitrogen's steps were added, which made it 14, but that came after these results had been seen, so the gain is no test. It grew the metal in just 2 of 12 more that had been set aside as poorer tests. It grew a conducting nitride in 2 of 10 that did, and only from 450 °C. Of 28 that gave an oxide, another nitride or nothing, it wrongly grew the conductor in 11 (4 with that crowding), and nothing in 14. With O₂ or O₃ as the only co-reactant, all 12 processes of Co, Cu, Ni and W really gave oxides, but it gave the metal in 7. It was off by a mean 122 K (23% of the absolute temperature; +89 K with its sign) in 11 lowest reported temperatures of growth, most of all on the nitrides, against 79 K for guessing their median. In 11 temperatures of decomposition, many only bounds and none on Cu or Ni, it was off by 264 K (51%; +264 K), or 135 K (26%; +84 K) with graphite, against 66 K. Those figures count as 650 °C the 2 that didn't grow below that, and the 7 that didn't decompose (1 with graphite).", "Against the tabulated enthalpies of 26 whole reactions of 12 precursors (halides, carbonyls and RuO₄), for each molecule of precursor, the mean absolute error was 1.57 eV (47% of the mean size) in rev-vdW-DF2, 1.59 (47%) in r²SCAN+rVV10, 1.94 (57%) in optB88-vdW and 1.76 (52%) in RPBE. Every one was too far uphill in every method, so the methods' spread doesn't show this error. VASP repeated three of them in all but RPBE, and was a further 0.05 to 0.36 eV uphill (2% to 13% of the error). In rev-vdW-DF2, 93 differences between them of over 0.3 eV (5.1 on average) were 15% off, and 95% had the right sign. So rev-vdW-DF2 missed our pass mark (0.5 eV and 15%). For 3 that burn two precursors' ligands, the mean absolute error was 5.53 eV (8.9% of the mean size) in rev-vdW-DF2, 4.46 (7.1%) in r²SCAN+rVV10, 5.67 (9.1%) in optB88-vdW and 4.88 (7.8%) in RPBE. So rev-vdW-DF2 missed our pass mark (the same).", "Against 15 barriers of small molecules on Ru, Rh, Ir and NiAl, derived from measurements (three are those of functionals that match molecular beams, one of them RPBE), the mean absolute error was 0.41 eV (46% of the mean size) in rev-vdW-DF2, 0.50 (55%) in r²SCAN+rVV10, 0.35 (39%) in optB88-vdW and 0.16 (18%) in RPBE. On average rev-vdW-DF2 put the 7 from the gas 0.56 eV (77%) too low, the 5 splittings on the surface 0.29 eV (31%) too low and the 3 recombinations 0.28 eV (22%) too high. In rev-vdW-DF2, 29 differences between them of over 0.2 eV (0.87 on average) were 58% off, and 86% had the right sign. So rev-vdW-DF2 missed our pass mark (0.2 eV and 25%, with differences under 50% off and 85% right in sign). RPBE met it. Trends between faces are barely tested. No measured case had a halogen, a precursor or a large ligand, or was on Mo or a silicide.", "Against 9 binding energies of H, O and small molecules on Ru, Rh and Ir, derived from measurements, the mean absolute error was 0.33 eV (29% of the mean size) in rev-vdW-DF2, 0.49 (43%) in r²SCAN+rVV10, 0.33 (29%) in optB88-vdW and 0.29 (25%) in RPBE. In rev-vdW-DF2, all of them were too strong. RPBE's error is mostly that of NH₃ and two alkanes, which it binds too weakly or not at all. In rev-vdW-DF2, 7 differences between them of over 0.2 eV (0.61 on average) were 25% off, and 100% had the right sign. So rev-vdW-DF2 missed our pass mark (0.2 eV and 25%, with differences under 50% off and 85% right in sign). Trends between faces are barely tested. No measured case had a halogen, a precursor or a large ligand, or was on Mo or a compound."], "this_network": {"fragments": 83, "steps": {"with a saddle": 112, "with no saddle on their lowest proposed path": 3, "with an estimated top": 5, "dropped, since a fragment of theirs falls apart by itself": 1}, "layers": 17}, "how_steps_are_given": "Each functional's list is the reaction energy and the barrier (electronic, in eV), and log10 of the rate constant per second at 200, 300 and 400 °C. All are for the bare face, and count from reactants that lie apart, so crowding changes them. A rate is the constant times each reactant's coverage, and a landing's is for one site at its dose's pressure. The bonds and the prefactor are rev-vdW-DF2's, and the prefactor goes with the electronic barrier at 300 °C. The lists of fastest steps rank only scissions, chosen transfers and desorption, and not additions or most other reverse steps, which may be faster.", "cycle": {"simulation": "rev-vdW-DF2's at 425 °C", "outcome": "self-limited growth, with solid SiO2 favoured", "its mean cycle's balance for each Ni atom, to two figures, without traces but with side reactions, which an endless supply of gas can make huge": "Ni(acac)2(g) + 0.97 SiCl4(g) + 4.4 H2(g) → 0.027 Ni3Si2(s) + 0.89 NiSi(s) + 1.4 CH2CHCHCCH2(g) + 0.5 CH2CCHCCH(g) + 0.12 C2H4(g) + 0.21 C2H2(g) + 0.066 CO(g) + 3.9 HCl(g) + 3.9 H2O(g)", "doubt": "For its gases to leave at 425 °C, the model's crowding has to weaken their binding: CH2CCHCCH's by at least 1.4 eV. On a real face they may stay, or react in another way.", "route": "One closed route along that cycle's net flows, for one unit of NiSi. Others run beside it, so its net reaction needn't be the balance.", "net": {"reaction": "Ni(acac)2(g) + SiCl4(g) + 5 H2(g) → NiSi(s) + 2 CH2CHCHCCH2(g) + 4 HCl(g) + 4 H2O(g)", "electronic energy, and free energy at 200, 300 and 400 °C with each gas at 1 bar, in eV": {"rev-vdW-DF2": [5.17, 2.43, 1.82, 1.22], "r²SCAN+rVV10": [5.78, 3.04, 2.43, 1.83], "optB88-vdW": [5.63, 2.89, 2.28, 1.68], "RPBE": [4.05, 1.32, 0.7, 0.1]}, "agreement": "The functionals agree on the sign at 300 °C, where they differ by up to 1.73 eV, or 96% of its mean size.", "by_other_methods": {"about": "Enthalpy at 298 K, partly from measurement. The gases and the solid's free atoms are in each method, in Gaussians, with rev-vdW-DF2's vibrations. The atoms condense by their elements' measured enthalpies of sublimation (CRC Handbook, 2000), and a compound forms from its elements in rev-vdW-DF2. It has no spin–orbit coupling, whose lowering of a heavy atom would put deposition further downhill. No rate or simulation uses it. Against the tabulated enthalpies of 12 reductions of gaseous halides and oxides by H₂, the mean absolute error was 0.46 eV (20% of the mean size) in ωB97M-V, 0.55 (23%) in ωB97M(2) and 0.35 (15%) in CCSD(T). So ωB97M-V missed our pass mark (0.5 eV and 15%). On the 26 reactions by which the slabs' methods were checked, the mean absolute error was 0.72 eV (21% of the mean size) in ωB97M-V, 0.85 (25%) in ωB97M(2) and 0.32 (9.4%) in CCSD(T). On the 3 that burn ligands, the mean absolute error was 1.68 eV (2.7% of the mean size) in ωB97M-V, 1.68 (2.7%) in ωB97M(2) and 0.32 (2.1%) in CCSD(T) (on the 1 that gave a value). No scored case had Rh or Ir. The double hybrid ωB97M(2) can break down on Ni and Co complexes: it gives 4.0 eV for Ni(CO)4 → Ni + 4 CO, over twice CCSD(T)'s 1.9. No scored case had Co.", "enthalpy_at_25_°C_eV": {"CCSD(T)": 4.81, "ωB97M-V": 4.82, "ωB97M(2)": 5.51}}}, "doses": [{"dose": "Ni(acac)2", "sum": "Ni(acac)2(g) + 3 Si* → NiSi(s) + 2 SiOC(CH3)(CHC(CH3)(O))*", "steps": [{"step": "Ni(acac)2(g) → Ni(acac)2*", "rev-vdW-DF2": [-3.76, 0.0, 3.7, 3.7, 3.6], "r²SCAN+rVV10": [-4.14, 0.0, 3.7, 3.7, 3.6], "optB88-vdW": [-3.74, 0.0, 3.7, 3.7, 3.6], "RPBE": [-1.7, 0.0, 3.7, 3.7, 3.6]}, {"step": "Ni(acac)2* → Ni(acac)* + acac*", "note": "Its top isn't a converged saddle, but is held where a learned potential's was.", "rev-vdW-DF2": [-1.42, 0.16, 10.4, 10.7, 10.9], "r²SCAN+rVV10": [-1.78, 0.14, 10.6, 10.9, 11.1], "optB88-vdW": [-1.31, 0.14, 10.6, 10.9, 11.1], "RPBE": [8.6, 9.2, 9.7], "log10_prefactor": 12.2}, {"step": "Ni(acac)* → Ni* + acac*", "note": "Its lowest proposed path had no saddle. Any further barrier is the height of a pose on that path over the lowest one.", "rev-vdW-DF2": [-1.33, 0.68, 6.9, 8.2, 9.2], "r²SCAN+rVV10": [-1.51, 0.69, 6.8, 8.2, 9.1], "optB88-vdW": [-1.33, 0.67, 6.9, 8.3, 9.2], "RPBE": [-1.31, 0.57, 8.0, 9.2, 10.0], "log10_prefactor": 14.2}, {"step": "acac* + Si* → SiOC(CH3)(CHC(CH3)(O))*", "times": "2", "rev-vdW-DF2": [0.51, 1.41, -1.3, 1.3, 3.1], "r²SCAN+rVV10": [0.7, 1.7, -4.4, -1.2, 1.0], "optB88-vdW": [0.4, 1.38, -1.0, 1.5, 3.3], "RPBE": [0.3, 1.37, -0.9, 1.6, 3.4], "bonds_at_the_saddle": "O–Si 2.52 Å", "log10_prefactor": 13.7}, {"step": "Ni* → Ni(s)", "reaction_energy_eV": {"rev-vdW-DF2": 0.43, "optB88-vdW": 0.39, "RPBE": 0.47}}, {"step": "Ni(s) + Si* → NiSi(s)", "reaction_energy_eV": {"rev-vdW-DF2": -0.71, "r²SCAN+rVV10": -0.65, "optB88-vdW": -0.7, "RPBE": -0.67}}]}, {"dose": "SiCl4", "sum": "SiCl4(g) + 3 Si* → 4 SiCl*", "steps": [{"step": "SiCl4(g) → SiCl4*", "rev-vdW-DF2": [-0.39, 0.0, 4.8, 4.8, 4.7], "r²SCAN+rVV10": [0.0, 4.8, 4.8, 4.7], "optB88-vdW": [-0.5, 0.0, 4.8, 4.8, 4.7], "RPBE": [0.28, 0.28, -1.5, -0.7, -0.1]}, {"step": "SiCl4* → SiCl3* + Cl*", "rev-vdW-DF2": [-1.26, 0.47, 7.4, 8.2, 8.8], "r²SCAN+rVV10": [-1.45, 0.51, 6.9, 7.9, 8.5], "optB88-vdW": [-1.21, 0.51, 7.0, 7.9, 8.6], "RPBE": [-0.81, 0.82, 3.6, 5.1, 6.2], "bonds_at_the_saddle": "Si–Cl 2.15 Å", "log10_prefactor": 12.4}, {"step": "SiCl3* → SiCl2* + Cl*", "rev-vdW-DF2": [-0.71, 0.1, 11.0, 11.2, 11.3], "r²SCAN+rVV10": [-0.87, 0.12, 10.9, 11.1, 11.2], "optB88-vdW": [-0.66, 0.17, 10.3, 10.6, 10.8], "RPBE": [-0.67, 0.31, 8.8, 9.4, 9.8], "bonds_at_the_saddle": "Si–Cl 2.67 Å", "log10_prefactor": 12.1}, {"step": "SiCl2* → SiCl* + Cl*", "rev-vdW-DF2": [0.41, 8.3, 9.1, 9.6], "r²SCAN+rVV10": [-0.32, 0.52, 7.1, 8.1, 8.8], "optB88-vdW": [-0.3, 0.41, 8.3, 9.1, 9.6], "RPBE": [-0.4, 0.43, 8.1, 8.9, 9.4], "bonds_at_the_saddle": "Si–Cl 2.30 Å", "log10_prefactor": 12.7}, {"step": "Cl* + Si* → SiCl*", "times": "3", "rev-vdW-DF2": [-0.02, 7.5, 8.4, 9.0], "r²SCAN+rVV10": [0.08, 0.62, 5.8, 7.0, 7.8], "optB88-vdW": [-0.05, 0.42, 7.9, 8.7, 9.3], "RPBE": [-0.17, 0.45, 7.6, 8.5, 9.1], "bonds_at_the_saddle": "Si–Cl 2.17 Å", "log10_prefactor": 12.4}]}, {"dose": "H2", "sum": "2 SiOC(CH3)(CHC(CH3)(O))* + 5 H2(g) + 4 SiCl* → 2 CH2CHCHCCH2(g) + 4 HCl(g) + 4 H2O(g) + 6 Si*", "steps": [{"step": "H2(g) → H2*", "times": "5", "rev-vdW-DF2": [-0.1, 0.0, 4.6, 4.6, 4.6], "r²SCAN+rVV10": [-0.2, 0.0, 5.6, 5.4, 5.3], "optB88-vdW": [-0.05, 0.0, 4.1, 4.2, 4.3], "RPBE": [0.11, 0.11, 2.4, 2.8, 3.1]}, {"step": "H2* → 2 H*", "times": "5", "rev-vdW-DF2": [-0.8, 0.35, 9.9, 10.4, 10.8], "r²SCAN+rVV10": [-1.01, 0.33, 10.0, 10.5, 10.8], "optB88-vdW": [-0.84, 0.4, 9.4, 10.0, 10.4], "RPBE": [-0.77, 0.39, 9.4, 10.0, 10.4], "bonds_at_the_saddle": "H–H 1.38 Å", "log10_prefactor": 13.5}, {"step": "SiOC(CH3)(CHC(CH3)(O))* + H* → SiHOC(CH3)(CHC(CH3)(O))*", "times": "2", "rev-vdW-DF2": [0.24, 0.63, 6.8, 7.9, 8.7], "r²SCAN+rVV10": [0.28, 0.79, 5.0, 6.5, 7.5], "optB88-vdW": [0.22, 0.66, 6.4, 7.6, 8.4], "RPBE": [0.41, 0.64, 6.7, 7.8, 8.6], "bonds_at_the_saddle": "Si–H 2.48 Å", "log10_prefactor": 13.4}, {"step": "SiHOC(CH3)(CHC(CH3)(O))* → acac* + SiH*", "times": "2", "rev-vdW-DF2": [-0.66, 0.06, 12.2, 12.3, 12.3], "r²SCAN+rVV10": [-0.78, 0.07, 12.0, 12.1, 12.2], "optB88-vdW": [-0.57, 0.07, 12.1, 12.2, 12.3], "RPBE": [-0.67, 0.07, 12.1, 12.2, 12.2], "bonds_at_the_saddle": "O–Si 2.32 Å", "log10_prefactor": 12.8}, {"step": "acac* → CH3C(O)CHC(CH2)O* + H*", "times": "2", "rev-vdW-DF2": [0.0, 1.08, 2.6, 4.3, 5.6], "r²SCAN+rVV10": [-0.13, 1.7, 3.6, 5.0], "optB88-vdW": [0.02, 1.17, 1.7, 3.6, 5.0], "RPBE": [0.07, 1.28, 0.4, 2.6, 4.1], "bonds_at_the_saddle": "C–H 1.65 Å", "log10_prefactor": 13.9}, {"step": "CH3C(O)CHC(CH2)O* → CH2C(O)CHC(CH2)O* + H*", "times": "2", "rev-vdW-DF2": [0.03, 0.89, 4.6, 6.0, 7.0], "r²SCAN+rVV10": [-0.04, 0.92, 4.2, 5.7, 6.8], "optB88-vdW": [0.03, 0.97, 3.7, 5.3, 6.4], "RPBE": [0.19, 1.1, 2.3, 4.1, 5.4], "bonds_at_the_saddle": "C–H 1.60 Å", "log10_prefactor": 13.8}, {"step": "CH2C(O)CHC(CH2)O* → CH2CCHC(CH2)O* + O*", "times": "2", "rev-vdW-DF2": [-0.71, 1.42, -1.0, 1.5, 3.3], "r²SCAN+rVV10": [-0.78, 1.61, -3.0, -0.2, 1.9], "optB88-vdW": [-0.75, 1.45, -1.2, 1.3, 3.1], "RPBE": [-0.63, 1.51, -1.9, 0.7, 2.6], "bonds_at_the_saddle": "C–O 1.96 Å", "log10_prefactor": 14.0}, {"step": "CH2CCHC(CH2)O* → CH2CCHCCH2* + O*", "times": "2", "rev-vdW-DF2": [-0.92, 1.0, 3.0, 4.8, 6.0], "r²SCAN+rVV10": [-1.0, 1.4, 3.4, 4.9], "optB88-vdW": [-0.99, 1.01, 3.0, 4.8, 6.0], "RPBE": [-0.94, 1.03, 2.7, 4.6, 5.9], "bonds_at_the_saddle": "C–O 1.92 Å", "log10_prefactor": 13.6}, {"step": "SiH* → Si* + H*", "times": "2", "rev-vdW-DF2": [-0.1, 0.12, 11.7, 11.8, 12.0], "r²SCAN+rVV10": [-0.2, 0.1, 11.9, 12.0, 12.1], "optB88-vdW": [-0.05, 0.16, 11.3, 11.5, 11.7], "RPBE": [-0.04, 0.22, 10.6, 10.9, 11.2], "bonds_at_the_saddle": "Si–H 1.96 Å", "log10_prefactor": 12.9}, {"step": "CH2CCHCCH2* + H* → CH2CHCHCCH2*", "times": "2", "note": "Its top isn't a converged saddle, but is held where a learned potential's was.", "rev-vdW-DF2": [-0.04, 0.96, 3.1, 4.8, 6.0], "r²SCAN+rVV10": [0.03, 1.04, 2.2, 4.1, 5.4], "optB88-vdW": [-0.05, 1.05, 2.1, 4.0, 5.3], "RPBE": [-0.1, 0.96, 3.0, 4.8, 6.0], "log10_prefactor": 13.2}, {"step": "CH2CHCHCCH2* → CH2CHCHCCH2(g)", "times": "2", "rev-vdW-DF2": [3.38, 3.38, -15.3, -9.1, -4.8], "r²SCAN+rVV10": [3.94, 3.94, -21.2, -14.0, -9.0], "optB88-vdW": [3.27, 3.27, -14.1, -8.1, -4.0], "RPBE": [1.93, 1.93, 0.2, 3.6, 6.0], "log10_prefactor": 20.6}, {"step": "SiCl* + H* → HCl* + Si*", "times": "4", "note": "Its top isn't a converged saddle, but is held where a learned potential's was.", "rev-vdW-DF2": [1.57, 1.57, -2.2, 0.8, 2.8], "r²SCAN+rVV10": [1.74, 1.74, -4.0, -0.7, 1.6], "optB88-vdW": [1.63, 1.63, -2.9, 0.1, 2.1], "RPBE": [1.62, 1.62, -3.4, -0.5, 1.6], "log10_prefactor": 14.6}, {"step": "HCl* → HCl(g)", "times": "4", "rev-vdW-DF2": [0.23, 0.23, 11.7, 12.0, 12.2], "r²SCAN+rVV10": [0.28, 0.28, 11.2, 11.6, 11.8], "optB88-vdW": [0.26, 0.26, 11.5, 11.8, 12.1], "RPBE": [-0.13, 0.0, 13.0, 13.1, 13.1], "log10_prefactor": 14.1}, {"step": "H* + O* → OH*", "times": "4", "rev-vdW-DF2": [0.49, 1.49, -1.9, 0.8, 2.6], "r²SCAN+rVV10": [0.55, 1.73, -4.4, -1.3, 0.9], "optB88-vdW": [0.56, 1.6, -3.0, -0.1, 1.9], "RPBE": [0.38, 1.53, -2.3, 0.5, 2.4], "bonds_at_the_saddle": "O–H 1.37 Å", "log10_prefactor": 13.9}, {"step": "OH* + H* → H2O*", "times": "4", "rev-vdW-DF2": [1.04, 1.2, 0.4, 2.6, 4.1], "r²SCAN+rVV10": [1.22, 1.34, -1.1, 1.3, 3.0], "optB88-vdW": [1.28, -0.4, 1.9, 3.5], "RPBE": [1.02, 1.21, 0.3, 2.4, 4.0], "bonds_at_the_saddle": "O–H 1.23 Å", "log10_prefactor": 13.1}, {"step": "H2O* → H2O(g)", "times": "4", "rev-vdW-DF2": [0.6, 0.6, 9.9, 10.9, 11.6], "r²SCAN+rVV10": [0.77, 0.77, 8.1, 9.4, 10.3], "optB88-vdW": [0.57, 0.57, 10.3, 11.2, 11.8], "RPBE": [0.15, 0.15, 13.0, 13.1, 13.1], "log10_prefactor": 16.2}]}]}, "competing_reactions": {"fastest_steps_of_each_reactant_and_ligand": {"Ni(acac)2*": [{"step": "Ni(acac)2* → Ni(acac)* + acac*", "values": "as above"}, {"step": "Ni(acac)2* → Ni(CH3C(O)CHC(CH2)O)(acac)* + H*", "rev-vdW-DF2": [-0.51, 3.6, 5.3, 6.6], "r²SCAN+rVV10": [-0.7, 1.11, 3.1, 4.9, 6.2], "optB88-vdW": [-0.53, 1.02, 4.0, 5.7, 6.9], "RPBE": [-0.53, 1.03, 3.9, 5.6, 6.8], "bonds_at_the_saddle": "C–H 1.53 Å", "log10_prefactor": 14.6}, {"step": "Ni(acac)2* + H* → Ni(acac)* + Hacac*", "note": "Its top isn't a converged saddle, but is held where a learned potential's was.", "rev-vdW-DF2": [-0.47, 1.3, 3.3, 4.6], "r²SCAN+rVV10": [-0.65, 1.32, -0.7, 1.6, 3.2], "optB88-vdW": [-0.29, 1.22, 0.3, 2.5, 4.0], "RPBE": [0.55, 1.0, 3.0, 4.4], "log10_prefactor": 13.2}, {"step": "Ni(acac)2* → Ni(acac)2(g)", "rev-vdW-DF2": [3.76, 3.76, -20.8, -13.8, -9.0], "r²SCAN+rVV10": [4.14, 4.14, -24.8, -17.1, -11.8], "optB88-vdW": [3.74, 3.74, -20.6, -13.6, -8.8], "RPBE": [1.7, 1.7, 1.2, 4.3, 6.5], "log10_prefactor": 19.2}], "SiCl4*": [{"step": "SiCl4* → SiCl4(g)", "rev-vdW-DF2": [0.39, 0.39, 12.1, 12.6, 13.0], "r²SCAN+rVV10": [11.4, 12.1, 12.5], "optB88-vdW": [0.5, 0.5, 10.9, 11.6, 12.1], "RPBE": [-0.28, 0.0, 13.0, 13.1, 13.1], "log10_prefactor": 16.1}, {"step": "SiCl4* → SiCl3* + Cl*", "values": "as above"}], "H2*": [{"step": "H2* → H2(g)", "rev-vdW-DF2": [0.1, 0.1, 13.0, 13.1, 13.1], "r²SCAN+rVV10": [0.2, 0.2, 13.0, 13.1, 13.1], "optB88-vdW": [0.05, 0.05, 13.0, 13.1, 13.1], "RPBE": [-0.11, 0.0, 13.0, 13.1, 13.1], "log10_prefactor": 13.9}, {"step": "H2* → 2 H*", "values": "as above"}], "acac*": [{"step": "acac* → CH3C(O)CHC(CH2)O* + H*", "values": "as above"}]}, "the_precursor_alone": {"about": "One dose and purge of the precursor on the clean face at 400 °C, in rev-vdW-DF2's simulation.", "gases_given_off_less_taken_up_per_nm2": {"H2(g)": 4.1, "Ni(acac)2(g)": -2.7, "C2H2(g)": 1.4, "CH2CCHCCH(g)": 0.88, "CH2CHCHCCH2(g)": 0.78}, "left_on_each_nm2": {"O*": 6.7, "SiOC(CH3)(CHC(CH3)(O))*": 1.9, "Si*": 0.58, "Ni*": 0.58, "CH2CCHC*": 0.18}, "doubt": "For its gases to leave at 400 °C, the model's crowding has to weaken their binding: CH2CCHCCH's by at least 1.5 eV. On a real face they may stay, or react in another way.", "one_of_its_routes": "5 NiSi(s) + Ni(acac)2(g) → 3 Ni2Si(s) + 2 SiOC(CH3)(CHC(CH3)(O))*", "steps": [{"step": "Ni(acac)2(g) → Ni(acac)2*", "values": "as above"}, {"step": "Ni(acac)2* → Ni(acac)* + acac*", "values": "as above"}, {"step": "Ni(acac)* → Ni* + acac*", "values": "as above"}, {"step": "Ni* → Ni(s)", "values": "as above"}, {"step": "SiHOC(CH3)(CHC(CH3)(O))* → SiOC(CH3)(CHC(CH3)(O))* + H*", "times": "2", "rev-vdW-DF2": [-0.24, 0.38, 9.6, 10.3, 10.8], "r²SCAN+rVV10": [-0.28, 0.51, 8.3, 9.2, 9.8], "optB88-vdW": [-0.22, 0.44, 9.0, 9.8, 10.3], "RPBE": [-0.41, 0.23, 11.3, 11.7, 11.9], "bonds_at_the_saddle": "Si–H 2.48 Å", "log10_prefactor": 13.7}, {"step": "acac* + SiH* → SiHOC(CH3)(CHC(CH3)(O))*", "times": "2", "rev-vdW-DF2": [0.66, 0.71, 5.4, 6.7, 7.7], "r²SCAN+rVV10": [0.78, 0.86, 3.9, 5.5, 6.6], "optB88-vdW": [0.57, 0.63, 6.3, 7.4, 8.3], "RPBE": [0.67, 0.74, 5.1, 6.5, 7.5], "bonds_at_the_saddle": "O–Si 2.32 Å", "log10_prefactor": 13.0}, {"step": "2 NiSi(s) → Ni2Si(s) + Si*", "times": "3", "reaction_energy_eV": {"rev-vdW-DF2": 0.1, "r²SCAN+rVV10": 0.01, "optB88-vdW": 0.14, "RPBE": 0.05}}, {"step": "Ni(s) + Si* → NiSi(s)", "values": "as above"}, {"step": "Si* + H* → SiH*", "times": "2", "rev-vdW-DF2": [0.1, 0.22, 10.6, 11.0, 11.2], "r²SCAN+rVV10": [0.2, 0.3, 9.8, 10.3, 10.7], "optB88-vdW": [0.05, 0.21, 10.7, 11.1, 11.3], "RPBE": [0.04, 0.26, 10.2, 10.6, 10.9], "bonds_at_the_saddle": "Si–H 1.96 Å", "log10_prefactor": 12.9}]}, "by_thermodynamics": {"about": "Each reactant's most favourable overall reaction by itself or with the film, whatever its rate, among the calculated solids and this network's gases, by rev-vdW-DF2's free energy at 300 °C.", "Ni(acac)2": {"reaction": "25 NiSi(s) + Ni(acac)2(g) → 13 Ni2Si(s) + 2 SiO2(s) + 10 SiC(s) + 7 H2(g)", "electronic energy, and free energy at 200, 300 and 400 °C with each gas at 1 bar, in eV": {"rev-vdW-DF2": [-10.33, -14.33, -14.87, -15.39], "r²SCAN+rVV10": [-12.26, -16.26, -16.8, -17.32], "optB88-vdW": [-11.49, -15.49, -16.03, -16.55], "RPBE": [-6.59, -10.59, -11.13, -11.65]}, "agreement": "The functionals agree on the sign at 300 °C, where they differ by up to 5.67 eV, or 39% of its mean size."}, "SiCl4": "none", "H2": "none"}, "decomposition_in_the_gas": {"method": "Single points in Gaussian bases in our DFT code, on PBE0-D3(BJ) structures, for the single steps that a search with the learned potential OrbMol-v2 found likeliest. Saddles have transition-state theory's rates, and bonds that break without one a ceiling, from rejoining at every collision. The rates are for 10 Pa of the vapour in 100 Pa of N2, and are forward ones alone, so less is lost where the products rejoin. Surfaces, chains and routes of several steps aren't counted, and can be far faster. Against 5 measured rates of silanes' and aluminium alkyls' eliminations at high pressure, the rates were off by a mean factor of 18.1 in ωB97M-V, 19.8 in PBE0-D3(BJ) and 86.0 in r²SCAN-D4. As free-energy barriers, in ωB97M-V, 8 differences between them of over 0.2 eV (0.68 on average) were 29% off, and 100% had the right sign. So ωB97M-V missed our pass mark (tenfold, with differences under 50% off and 85% right in sign). No transition metal's rate was checked, nor the slowing at low pressure. These rates aren't in the simulation.", "Ni(acac)2": {"fastest_at_400_°C": "Ni(acac)2 → Ni(acac)(CH3) + CH3C(O)CHCO", "doubts": ["Some of these results are doubtful; see the notes after them."], "log10 of a ceiling on the calculated channels' forward rate per second at 200, 300 and 400 °C": {"ωB97M-V": [-10.2, -6.0, -3.0], "PBE0-D3(BJ)": [-9.4, -5.3, -2.4], "r²SCAN-D4": [-10.0, -4.3, -0.3], "ωB97M(2)": [-12.4, -6.2, -1.9], "CCSD(T)": [-10.5, -4.7, -0.6]}, "notes_on_the_results": {"doubts": ["The fastest channel, Ni(acac)2 → Ni(acac)(CH3) + CH3C(O)CHCO, needs a change of spin, so its real rate may be lower by many powers of ten.", "ωB97M-V's barrier of Ni(acac)2 → Ni(acac)(CH3) + CH3C(O)CHCO is 31 kJ/mol above CCSD(T)'s 192 (both electronic), so the main value is unsure."]}}, "SiCl4": {"fastest_at_400_°C": "SiCl4 → SiCl3 + Cl", "log10 of a ceiling on the calculated channels' forward rate per second at 200, 300 and 400 °C": {"ωB97M-V": [-33.7, -25.2, -19.3], "PBE0-D3(BJ)": [-31.8, -23.6, -18.0], "r²SCAN-D4": [-31.6, -23.5, -17.9], "ωB97M(2)": [-33.3, -24.9, -19.1], "CCSD(T)": [-32.7, -24.4, -18.6]}}, "H2": {"fastest_at_400_°C": "H2 → 2 H", "log10 of a ceiling on the calculated channels' forward rate per second at 200, 300 and 400 °C": {"ωB97M-V": [-39.8, -31.6, -25.8], "PBE0-D3(BJ)": [-38.0, -30.1, -24.5], "r²SCAN-D4": [-39.4, -31.3, -25.6], "ωB97M(2)": [-39.8, -31.6, -25.8], "CCSD(T)": [-40.2, -31.9, -26.1]}}}}, "simulated_growth": {"about": "Simulated every 25 °C. Growth is the metal's atoms a nm² in the last cycle, and counts from 0.15. It's unlimited, as in chemical vapour deposition, if it's over 30 or if a dose of the precursor by itself still deposits over a quarter as much after 200 to 1,900 s of it, on the shared steps, which lack any traps or routes that this cycle's add. That deposit may then still be changing, by tenfold or more. What one reactant deposits otherwise is named at about that share, and etching is a net loss of the metal. Such rates assume an endless supply of gas. Self-limited growth needn't be saturated, since the cycle may clear the residues that stop a reactant by itself. A window is where growth is self-limited, the metal's share of the deposit is within 9 at.% of the film's, the precursor doesn't go on depositing with its residues, and no foreign solid is named. One is named only if it's favoured at the end of every dose (in unlimited growth, of the precursor's), among the elements and the incomplete set of compounds, nearly all binary, that were calculated. The face also has to hold over one atom a nm² of each of its foreign elements, even if only in whole ligands, so a solid may be favoured within a window too. Of several, the one that gains most for each of its atoms is named, though another may be more stable. Where the cycles swing, and no solid passes that test in all of them, one that passes it in over half of them is named. Wherever growth passed those tests as self-limited, up to five cycles were also run with the precursor's dose 100 times as long, and likewise with that of any co-reactant with Al or Zn. The precursor's part of a deposit is its metal, and that co-reactant's is all the rest. Unless that part was then under 4.5 atoms a nm², or under 7.5 times the usual growth, whole runs followed with the dose 10 and 100 times as long, and one that swings gives its mean. A rise from one length to the next is steep if each usual dose's length adds over 0.15 atoms a nm², and over a quarter of the usual growth. Growth doesn't count as self-limited where that part passes 45 atoms a nm² (80 for the precursor on a metal, with a co-reactant of Si or B, or with one of Al or Zn where the precursor alone deposits under 0.15) with or after a steep rise, even if it then levels off. Where the hundredfold dose gave under 45, but over 13.5 and over 22.5 times the usual growth, a dose 1,000 times as long was run too, which counts only if its own rise is steep. All those runs start from the clean face, which a longer dose can poison sooner, so a rise can be missed. The amounts are given up to 400 °C, and not for the further runs. All four functionals put every checked deposition from a halide, a carbonyl or RuO4 too far uphill, by about half of its enthalpy's mean size, so a lack of growth, or etching, may be false even where they agree.", "doubt": "As the precursor lands, a ligand already lets go of much of its hold on the metal, so its binding includes that, and its first barriers aren't those of the whole molecule. Whether a search finds such a form is partly chance, and can make similar precursors' binding differ by over 2 eV. The precursor's carbon has no sink in the model's main runs, so any that stays shuts the face, and limits the growth by assumption. A lack of deposition by the precursor alone, or a window's upper end, is therefore no sign that it's stable. In the other limit, if its carbon can also become graphite with no barrier, which may be too easy, the precursor alone still stops up to 650 °C in rev-vdW-DF2. Other residues, or fragments that don't reach bare C, can still shut the face, so that is no sign of stability either. At 375 to 400 °C in rev-vdW-DF2 the cycles don't settle, but swing, and their mean is given. Such swings need the model's uniform layer, and may not be real. Near or below the simulated amounts of O*, DFT's layers rebuild the face or react, so their saturation is unsure, and a real face may go on reacting.", "rev-vdW-DF2": {"outcomes": {"50 to 400 °C": "no growth of NiSi, with solid SiO2 favoured", "425 to 475 °C": "self-limited growth, with solid SiO2 favoured", "500 to 550 °C": "self-limited growth, off the film's composition, with solid SiO2 favoured", "575 to 625 °C": "self-limited growth, off the film's composition", "650 °C": "self-limited growth, off the film's composition; a dose converts or removes nearly all of the main solid within reach, so the amounts may depend on that assumed depth"}, "°C": [100, 150, 200, 250, 300, 350, 400], "Ni in a cycle": [0, 0, 0, 0, 0.0075, 0.035, 0.11], "Si in a cycle": [0, 0, 0, 0, 0.0078, 0.035, 0.11], "Ni from the precursor alone, with no sink for its carbon": [0, 0, 0, 0, 0, 0, 0], "Ni from the precursor alone, if its residues can form solids, and its carbon graphite, with no barrier": [0, 0, 0, 0, 0, 0, 0], "still_changing_in_the_last_cycle": "300 °C", "where_the_layer_swings_from_cycle_to_cycle_so_that_the_last_ones'_mean_is_given": "350 to 500 °C", "C left in broken ligands by its first dose": [23, 23, 23, 21, 21, 20], "at_400_°C_where_the_cycles_give_no_growth": {"left_on_each_nm2": {"Si*": 6.7, "Ni*": 0.092, "SiOC(CH3)(CHC(CH3)(O))*": 0.085}}}, "r²SCAN+rVV10": {"°C": [100, 150, 200, 250, 300, 350, 400], "Ni in a cycle": [0, 0, 0, 0, 0], "Si in a cycle": [0, 0, 0, 0, 0, 0.0098], "Ni from the precursor alone, with no sink for its carbon": [0, 0, 0, 0, 0, 0, 0.0095], "Ni from the precursor alone, if its residues can form solids, and its carbon graphite, with no barrier": [0, 0, 0, 0, 0, 0, 0], "where_the_layer_swings_from_cycle_to_cycle_so_that_the_last_ones'_mean_is_given": "475 °C", "C left in broken ligands by its first dose": [23, 23, 23, 22, 21, 20], "at_375_°C_where_the_cycles_give_no_growth": {"most_limiting_step": "None was confirmed. Making CH2CHCHCCH2* → CH2CHCHCCH2(g) ten times faster both ways raises the growth a few cycles later from 0.09 to 0.21, the most of 28 tried that pile up no residue, but that gain fades. Over the last 20 of 200 more cycles the mean growth is 0.12 with that haste, and 0.11 without. No other step was followed so long."}}, "optB88-vdW": {"outcomes": {"50 to 525 °C": "no growth of NiSi, with solid SiO2 favoured", "550 to 575 °C": "self-limited growth, off the film's composition, with solid SiO2 favoured", "600 to 650 °C": "self-limited growth, off the film's composition"}, "°C": [100, 150, 200, 250, 300, 350, 400], "Ni in a cycle": [0, 0, 0, 0, 0, 0, 0], "Si in a cycle": [0, 0, 0, 0, 0, 0, 0], "Ni from the precursor alone, with no sink for its carbon": [0, 0, 0, 0, 0, 0, 0], "Ni from the precursor alone, if its residues can form solids, and its carbon graphite, with no barrier": [0, 0, 0, 0, 0, 0, 0], "still_changing_in_the_last_cycle": "325, 375 and 450 °C", "where_the_layer_swings_from_cycle_to_cycle_so_that_the_last_ones'_mean_is_given": "500 to 525 °C", "C left in broken ligands by its first dose": [23, 23, 20, 20, 18, 11], "at_400_°C_where_the_cycles_give_no_growth": {"most_limiting_step": "OH* + H* → H2O*, in the dose and purge of H2. Its barrier on the bare face is 1.28 eV. Made ten times faster both ways, it raises the growth a few cycles later from 0.0024 to 0.021, the most of 29 tried that pile up no residue. Over the last 20 of 200 more cycles the mean growth is 0.033 with that haste, and 0.004 without."}}, "RPBE": {"°C": [100, 150, 200, 250, 300, 350, 400], "Ni in a cycle": [0.0072, 0.0084, 0, 0, 0, 0.015, 0.022], "Si in a cycle": [0, 0, 0, 0, 0, 0.0065, 0.0063], "Ni from the precursor alone, with no sink for its carbon": [0, 0.0073, 0, 0, 0, 0, 0], "Ni from the precursor alone, if its residues can form solids, and its carbon graphite, with no barrier": [0, 0.0073, 0, 0, 0, 0, 0], "still_changing_in_the_last_cycle": "150 and 400 to 475 °C", "C left in broken ligands by its first dose": [12, 18, 0], "at_400_°C_where_the_cycles_give_no_growth": {"most_limiting_step": "OH* + H* → H2O*, in the dose and purge of H2. Its barrier on the bare face is 1.21 eV. Made ten times faster both ways, it raises the growth a few cycles later from 0.017 to 0.13, the most of 19 tried that pile up no residue. Over the last 20 of 200 more cycles the mean growth is 0.2 with that haste, and 0.016 without."}}, "rev-vdW-DF2, if every adsorbate crowds every other": {"50 to 525 °C": "no growth of NiSi, with solid SiO2 favoured", "550 to 600 °C": "self-limited growth, off the film's composition, with solid SiO2 favoured", "625 to 650 °C": "self-limited growth, off the film's composition"}, "rev-vdW-DF2, if a metal atom can join or leave the film with one halogen, as at a kink": {"50 to 400 °C": "no growth of NiSi, with solid SiO2 favoured", "425 to 475 °C": "self-limited growth, with solid SiO2 favoured", "500 to 550 °C": "self-limited growth, off the film's composition, with solid SiO2 favoured", "575 to 625 °C": "self-limited growth, off the film's composition", "650 °C": "self-limited growth, off the film's composition; a dose converts or removes nearly all of the main solid within reach, so the amounts may depend on that assumed depth"}}, "one_simulated_cycle": {"about": "The mean of the last 36 of the 100 cycles, which swing, of rev-vdW-DF2's simulation at 425 °C, on each nm². Only the largest amounts are given.", "doses": [{"dose": "Ni(acac)2", "gases_given_off_less_taken_up": {"Ni(acac)2(g)": -0.19, "H2(g)": 0.14, "CH2CCHCCH(g)": 0.091, "C2H2(g)": 0.025}, "left_after_its_purge": {"O*": 10, "Si*": 5.7, "SiOC(CH3)(CHC(CH3)(O))*": 0.42, "Ni*": 0.074}, "change_in_solids": {"NiSi(s)": 0.62, "Ni3Si2(s)": -0.1, "NiSi2(s)": 0.076, "Ni2Si(s)": -0.063}}, {"dose": "SiCl4", "gases_given_off_less_taken_up": {"SiCl4(g)": -0.18}, "left_after_its_purge": {"O*": 10, "Si*": 5.1, "SiCl*": 0.64, "SiOC(CH3)(CHC(CH3)(O))*": 0.35, "SiClOC(CH3)(CHC(CH3)(O))*": 0.067}, "change_in_solids": {"Ni3Si2(s)": -0.072, "Ni2Si(s)": -0.042}}, {"dose": "H2", "gases_given_off_less_taken_up": {"H2(g)": -0.97, "H2O(g)": 0.73, "HCl(g)": 0.72, "CH2CHCHCCH2(g)": 0.25, "C2H4(g)": 0.023, "C2H2(g)": 0.013, "CO(g)": 0.0083}, "left_after_its_purge": {"O*": 10, "Si*": 6.5, "SiOC(CH3)(CHC(CH3)(O))*": 0.15, "Ni*": 0.14}, "change_in_solids": {"NiSi(s)": -0.8, "Ni3Si2(s)": 0.18, "Ni2Si(s)": 0.11, "NiSi2(s)": -0.087}}]}, "simulated_window_up_to_400_°C": {"rev-vdW-DF2": "none", "r²SCAN+rVV10": "none", "optB88-vdW": "none", "RPBE": "none", "agreement": "No functional has one.", "rev-vdW-DF2, if every adsorbate crowds every other": "none", "rev-vdW-DF2, if a metal atom can join or leave the film with one halogen, as at a kink": "none", "self-limited growth, without the window's other conditions": {"rev-vdW-DF2": "none", "r²SCAN+rVV10": "400 °C", "optB88-vdW": "none", "RPBE": "none"}}}